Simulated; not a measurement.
{"formula": "Hf3Al7", "space_group": "C2/m", "property": "relaxed structure and formation energy", "method": {"name": "r²SCAN", "program": "dft", "known_error": "On alloys and other crystals with few anions or none in our tests, it missed measured formation enthalpies by 0.05 eV per atom and volumes by 1.5% on average. Its competing phases and elements may have used any of our builds. Put on one zero, their energies agreed within 0.13 meV per atom in nine of ten, but about one magnetic run in fifty ended in another state."}, "notes": ["A learned potential took the relaxation's first steps, and DFT finished it. No distortion of lower symmetry was looked for, except any that an order of spins or orbitals brings, so the crystal may be unstable against one.", "The values with spin–orbit coupling rest on a further run, with no atom moved. All the others leave it out.", "The hull is built from a list of measured and predicted phases of these elements, in the same method. Most of those were relaxed by a learned potential and then loosely by DFT, which in a few left the potential's cell as it was.", "In our tests the cohesive energies of 22 transition metals missed by 0.4 eV per atom on average, and a compound carries its elements' errors in proportion.", "The states at the Fermi level are averaged over about 0.1 eV.", "A label such as Hf1 counts that element's sites, in the structure's order.", "The formation energy is relative to hcp Hf and fcc Al.", "Our list of phases has no other structure of this formula, so none was compared."], "values": {"formation_energy_eV_per_atom": -0.438, "energy_above_hull_meV_per_atom": 44, "cohesive_energy_eV_per_atom": 4.86, "band_gap_eV": 0.0, "states_at_fermi_level_per_eV_per_atom": 0.37, "unenhanced_sommerfeld_coefficient_mJ_per_K2_per_mol_of_atoms": 0.88, "density_g_per_cm3": 6.97, "volume_Å3_per_atom": 17.25, "magnetic_order": "none", "formation_energy_with_spin_orbit_eV_per_atom": -0.438, "band_gap_with_spin_orbit_eV": 0.0, "states_at_fermi_level_with_spin_orbit_per_eV_per_atom": 0.38, "dimensions_of_bonding": 3, "is_polar": false, "nearest_neighbours_Å": {"Al–Al": 2.77, "Hf–Al": 2.79}, "neighbours": {"Hf1": "12 Al at 2.85 to 3.05 Å [cuboctahedron]", "Hf2": "10 Al at 2.79 to 3.07 Å and 2 Hf at 3.04 Å [cuboctahedron]", "Al1": "4 Hf (2 at 2.79 and 2 at 2.91 Å) and 8 Al (4 at 2.88 and 4 at 2.94 Å) [cuboctahedron]", "Al2": "7 Al at 2.77 to 2.97 Å and 5 Hf (2 at 2.92, 2 at 2.96 and 1 at 3.05 Å) [cuboctahedron]", "Al3": "5 Hf (2 at 2.83, 2 at 2.90 and 1 at 3.07 Å) and 7 Al at 2.84 to 2.99 Å [cuboctahedron]", "Al4": "4 Hf (2 at 2.80 and 2 at 2.85 Å) and 8 Al at 2.85 to 2.99 Å [cuboctahedron]"}, "lowest_mixture_of_other_formulas": [{"formula": "HfAl2", "space_group": "P6_3/mmc", "share_of_atoms": 0.6, "formation_energy_eV_per_atom": -0.512, "structure_is_from": "the Materials Project"}, {"formula": "HfAl3", "space_group": "I4/mmm", "share_of_atoms": 0.4, "formation_energy_eV_per_atom": -0.439, "structure_is_from": "the Materials Project"}], "energy_above_that_mixture_meV_per_atom": 44}, "structure": {"cell": {"a": 15.025, "b": 4.005, "c": 5.814, "beta": 99.62}, "sites": [["Hf", "2a", 0, 0, 0], ["Hf", "4i", 0.1886, 0, 0.5928], ["Al", "2c", 0, 0, 0.5], ["Al", "4i", 0.2056, 0, 0.1003], ["Al", "4i", 0.3955, 0, 0.7113], ["Al", "4i", 0.4029, 0, 0.2035]], "relaxed_in": "r²SCAN", "before_relaxation": {"source": "a calculated one from the Alexandria database", "space_group": "C2/m", "cell": {"a": 15.119, "b": 4.044, "c": 5.827, "beta": 99.77}, "sites": [["Hf", "2a", 0, 0, 0], ["Hf", "4i", 0.1883, 0, 0.5917], ["Al", "2c", 0, 0, 0.5], ["Al", "4i", 0.2061, 0, 0.0995], ["Al", "4i", 0.3952, 0, 0.7121], ["Al", "4i", 0.4032, 0, 0.2045]]}}, "notes_on_the_results": {"notes": ["The relaxed crystal is itself among the listed phases, one from Alexandria.", "No lower state came from starting with parallel or opposed spins."]}, "run_times": {"relaxation_and_ground_state": ["The learned potential PET-MAD, first guess at the structure, which DFT may not use (10 atoms): 14 s on 4 vCPUs (AMD EPYC).", "r²SCAN single point, 5 runs (10 atoms): from 9 s (216 k-points, light settings) to 13 s (64 k-points, spin-polarised) on 4 vCPUs (AMD EPYC), summing to 55 s.", "r²SCAN single point, 10 runs: from 7 s (10 atoms, 200 k-points, spin-polarised, light settings) to 15 s (20 atoms, 120 k-points, spin-polarised, light settings) on 16 vCPUs (AMD EPYC), summing to 1.7 min.", "r²SCAN relaxation (10 atoms, 240 k-points, 6 steps): 15 s on 16 vCPUs (AMD EPYC).", "r²SCAN single point with band energies (10 atoms, 288 k-points, bands at 341 k-points): 12 s on 16 vCPUs (AMD EPYC).", "r²SCAN single point with density of states (10 atoms, 135 k-points, 1,080-point k-mesh for the density of states): 7 s on 16 vCPUs (AMD EPYC).", "r²SCAN+SOC single point with density of states (10 atoms, 135 k-points, 1,080-point k-mesh for the density of states): 27 s on 16 vCPUs (AMD EPYC).", "Together these used 48 vCPU-minutes."]}}